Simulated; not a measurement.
{"formula": "CaMg3Sn2", "space_group": "C2/m", "property": "electric field gradients and quadrupole couplings", "method": {"name": "r²SCAN", "program": "dft", "known_error": "In our tests on 74 crystals, 83 quadrupole couplings of various elements lay typically 10% from the measured ones, and within 25% four times in five, though small ones can be far off."}, "notes": ["The gradients are for atoms at rest. Vzz is the tensor's principal value of largest size. A coupling is the size of eQVzz/h, for the isotope's tabulated quadrupole moment Q (Stone, IAEA, INDC(NDS)-0833, 2021). A site's number counts its element's sites in the structure's order.", "Spin–orbit coupling is left out, which can move the gradients at and beside Sn. In our tests it moved some heavy elements' by next to nothing, and Bi's in Bi₂Se₃ by over half."], "caution": "Some of these results are doubtful; see the notes after them.", "structure": {"cell": {"a": 18.779, "b": 4.509, "c": 11.457, "beta": 104.35}, "sites": [["Ca", "2a", 0, 0, 0], ["Ca", "4i", 0.1516, 0, 0.7003], ["Mg", "2d", 0, 0.5, 0.5], ["Mg", "4i", 0.0413, 0, 0.3467], ["Mg", "4i", 0.2125, 0, 0.3899], ["Mg", "4i", 0.3222, 0, 0.027], ["Mg", "4i", 0.3798, 0, 0.7907], ["Sn", "4i", 0.1974, 0, 0.1365], ["Sn", "4i", 0.3575, 0, 0.5263], ["Sn", "4i", 0.4622, 0, 0.2041]], "relaxed_in": "r²SCAN", "starting_structure": "a calculated one from the Alexandria database"}, "values": {"sites": {"Ca1": {"Vzz_1e21_V_per_m2": 0.87, "asymmetry": 0.4, "isotope": "43Ca", "quadrupole_coupling_size_MHz": 0.859, "highest_NQR_line_MHz": 0.181}, "Ca2": {"Vzz_1e21_V_per_m2": 0.72, "asymmetry": 0.53, "isotope": "43Ca", "quadrupole_coupling_size_MHz": 0.711, "highest_NQR_line_MHz": 0.148}, "Mg1": {"Vzz_1e21_V_per_m2": -1.63, "asymmetry": 0.5, "Vzz_axis": "towards a neighbouring Sn", "isotope": "25Mg", "quadrupole_coupling_size_MHz": 7.85, "highest_NQR_line_MHz": 2.25}, "Mg2": {"Vzz_1e21_V_per_m2": 1.2, "asymmetry": 0.3, "Vzz_axis": "at 85° to its shortest bond (to Sn)", "isotope": "25Mg", "quadrupole_coupling_size_MHz": 5.75, "highest_NQR_line_MHz": 1.7}, "Mg3": {"Vzz_1e21_V_per_m2": 0.58, "asymmetry": 0.68, "Vzz_axis": "along b", "isotope": "25Mg", "quadrupole_coupling_size_MHz": 2.78, "highest_NQR_line_MHz": 0.775}, "Mg4": {"Vzz_1e21_V_per_m2": 0.31, "asymmetry": 0.53, "Vzz_axis": "along b", "isotope": "25Mg", "quadrupole_coupling_size_MHz": 1.5, "highest_NQR_line_MHz": 0.427}, "Mg5": {"Vzz_1e21_V_per_m2": -0.41, "asymmetry": 0.95, "Vzz_axis": "at 51° to its shortest bond (to Sn)", "isotope": "25Mg", "quadrupole_coupling_size_MHz": 1.96, "highest_NQR_line_MHz": 0.522}, "Sn1": {"Vzz_1e21_V_per_m2": 4.23, "asymmetry": 0.48}, "Sn2": {"Vzz_1e21_V_per_m2": -1.92, "asymmetry": 0.58}, "Sn3": {"Vzz_1e21_V_per_m2": -3.23, "asymmetry": 0.39}}}, "ground_state": {"method": "r²SCAN", "program": "dft", "energy_above_hull_meV_per_atom": 89, "magnetic_order": "none"}, "notes_on_the_results": {"notes": ["At Ca1, Ca2, Sn1, Sn2 and Sn3, a coarser mesh of k-points may change the gradient by up to a quarter, or by 0.04 × 10²¹ V/m² where it is small.", "Where the asymmetry is near 1, Vzz's sign and axis say little."]}, "run_times": {"this_property": ["r²SCAN single point with electric field gradients, 2 runs (18 atoms): 13 s (240 k-points) and 23 s (480 k-points) on 16 vCPUs (AMD EPYC)."]}}